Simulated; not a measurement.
{"material": "amorphous Ta₈₂Nb₁₈ oxide", "family": "optical oxide films and glasses", "design": {"base": "Ta", "second": "Nb", "second_percent": 18, "third": null, "third_percent": 0, "fourth": null, "fourth_percent": 0}, "nominal_atomic_percent": {"Nb": 5.14, "O": 71.43, "Ta": 23.43}, "method": "The learned potential PET-MAD-S 1.6 cooled 6 melts of about 98 atoms (starting temperature 3800 to 4500 K) at 83 to 99 K/ps, with its pressure corrected to DFT's, to 45% of their starting temperature, and then to 300 K in a few ps. r²SCAN+rVV10 then relaxed each glass's atoms and volume at 0 K. Springs kept the hot anions from pairing. So fast a quench leaves more disorder than a real glass has, and the composition may really crystallise or unmix. VASP then calculated the cells in r²SCAN+rVV10 at one k-point, without spin. A cell counts as relaxed if no force is over 0.15 eV/Å. A learned potential proposes how the ions follow a strain or a field, and directions in which it slides are pinned. That can leave one cell's modulus a fifth too high. The moduli are Voigt's averages, an upper bound. Neighbours are counted within 1.32 times the cation's usual distance to its three nearest anions, and their means are over the cations. The mean bond length averages each kind of bond's median. The formation energy is from the elements' crystals and molecules, whose runs had their own cutoff and k-meshes, with no correction. The electrons' responses are plain r²SCAN's. The spectrum is of independent electrons on a finer mesh, with the empty bands raised by HSE06's shift. Tauc's line is fitted where α is 30,000 to 200,000 per cm, and no gap is given where it ends well below the cells' lowest transitions. The index is at 633 nm, from ε∞ in a finite field, with that spectrum's dispersion.", "check_against_measurements": {"summary": "Against measurements on dense films and bulk glasses of oxides and oxynitrides, this method's mean error, and its root-mean-square error in a change, were: density 1% low and 5% (45 cases); Young's modulus 18% low and 21% (29 cases); index 1% high and 3% (34 cases); dielectric constant κ 3% low and 37% (76 cases); Tauc gap 13% low and 23% (31 cases, and 1 with no value). Over amorphous materials of all sorts, they were 1% high and 2% for 50 bond lengths, and 1% high and 13% for 53 coordination numbers. No formation energy or thermal conductivity was compared.", "properties": {"density": {"bar": "met", "least_change_taken_as_resolved": "12%"}, "Young's modulus": {"bar": "missed, with an error in a change of 21% (23% among films), against a bar of 11% and 64% for predicting no change", "least_change_taken_as_resolved": "26%"}, "refractive index": {"bar": "missed, with an error in a change of 4.1% among films, against a bar of 3.5% and 19% for predicting no change", "least_change_taken_as_resolved": "7%"}, "dielectric constant κ": {"bar": "missed, with an error in a change of 37% (45% among films), against a bar of 15% and 90% for predicting no change", "least_change_taken_as_resolved": "57%"}, "Tauc gap": {"bar": "missed, with an error in a change of 23%, against a bar of 9% and 39% for predicting no change", "least_change_taken_as_resolved": "26%"}, "mean bond length": {"bar": "missed, with an error in a change of 2.7% among films, against a bar of 2% and 22% for predicting no change", "least_change_taken_as_resolved": "4%"}, "mean coordination number": {"bar": "missed, with an error in a change of 13% (15% among films), against a bar of 10% and 69% for predicting no change", "least_change_taken_as_resolved": "17%"}}}, "density_g_per_cm3": {"mean": 6.81, "standard_error": 0.104, "cells": 6}, "youngs_modulus_gpa": {"mean": 94.833, "standard_error": 7.004, "cells": 6}, "refractive_index": {"mean": 2.119, "standard_error": 0.017, "cells": 4}, "static_dielectric_constant": {"mean": 20.437, "standard_error": 0.673, "cells": 4}, "tauc_gap_ev": {"mean": 4.47, "standard_error": 0.029, "cells": 4}, "mean_coordination": {"mean": 5.619, "standard_error": 0.054, "cells": 6}, "mean_bond_length_angstrom": {"mean": 1.956, "standard_error": 0.004, "cells": 6}, "formation_energy_ev_per_atom": {"mean": -2.989, "standard_error": 0.005, "cells": 6}, "reuss_lower_bound_on_youngs_modulus_gpa": 88.079, "neighbours": {"Nb": {"O": {"number": 5.733, "median_distance_angstrom": 1.969}}, "O": {"Nb": {"number": 0.41, "median_distance_angstrom": 1.969}, "Ta": {"number": 1.838, "median_distance_angstrom": 1.953}}, "Ta": {"O": {"number": 5.594, "median_distance_angstrom": 1.953}}}, "spectrum": {"note": "Near and below the gap it includes the defect states that so fast a quench leaves.", "photon_energy_ev": [3.5, 4.0, 4.5, 5.0, 5.5, 6.0, 6.5, 7.0, 7.5], "epsilon_2": [0.0, 0.0, 0.046, 0.929, 3.025, 4.92, 5.734, 5.713, 5.108]}, "notes_on_the_results": {"remarks": ["HSE06's highest filled and lowest empty levels at Γ, which may be a defect's, lie 4.56, 4.45, 4.38, 4.60 eV apart in the cells. It puts the six levels on each side of the gap 1.06 eV further apart, on average, than r²SCAN does.", "Tauc's line is fitted to the cells' mean r²SCAN spectrum of independent electrons, raised by that much, where α is 30,000 to 200,000 cm⁻¹. α first reaches 10,000 cm⁻¹ at 4.65 eV and 100,000 cm⁻¹ at 5.05 eV.", "The cells' own indices are 2.117, 2.106, 2.085, 2.167, and those cells' mean density is 6.857 g/cm³."]}, "run_times": ["melt and quench on the learned potential PET-MAD-S 1.6 (with VASP's single points, to correct its pressure), 6 runs (98 atoms): 8,027 to 9,165 s each on 4 vCPUs (AMD EPYC).", "r²SCAN+rVV10 relaxation in VASP, 6 runs (98 atoms): 529 to 2,122 s each on 16 vCPUs (AMD EPYC, Intel Xeon).", "r²SCAN response to a field in VASP, 4 runs (98 atoms): 1,409 to 6,591 s each on 16 vCPUs (AMD EPYC, Intel Xeon).", "r²SCAN+rVV10 force constants in VASP, 4 runs (98 atoms): 693 to 2,460 s each on 16 vCPUs (AMD EPYC, Intel Xeon).", "r²SCAN+rVV10 elastic constants in VASP, 6 runs (98 atoms): 886 to 1,579 s each on 16 vCPUs (AMD EPYC).", "HSE06 levels in VASP, 4 runs (98 atoms): 266 to 953 s each on 16 vCPUs (AMD EPYC, Intel Xeon).", "r²SCAN optical spectrum in VASP, 4 runs (98 atoms): 605 to 1,630 s each on 16 vCPUs (AMD EPYC, Intel Xeon)."]}